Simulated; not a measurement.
{"title": "Selective deposition: Mo(cht)(CO)₃ [tricarbonyl(cycloheptatriene)molybdenum] on a layer of the inhibitor hexyne [3-hexyne] on bare Mo(110)", "layer": {"each_molecule_binds_by": "hexyne → C₆H₉* + ½ H₂", "molecules_in_the_full_cell": 5, "molecules_per_nm2": 3.3, "note": "The layer is taken as given here, whether or not it would form and last at a process's temperature."}, "notation": "A star marks what is bound to the surface, and an inhibitor's group is written as its formula in square brackets.", "series": [{"series": "Selective deposition: Mo(cht)(CO)₃ [tricarbonyl(cycloheptatriene)molybdenum] on a layer of hexyne [3-hexyne] on each surface", "what_changes": "the surface"}, {"series": "Selective deposition: each precursor on a layer of hexyne [3-hexyne] on bare Mo(110)", "what_changes": "the precursor"}, {"series": "Selective deposition: Mo(cht)(CO)₃ [tricarbonyl(cycloheptatriene)molybdenum] on a layer of each inhibitor on bare Mo(110)", "what_changes": "the inhibitor"}], "method": {"slab": "The slab was cut from the bulk crystal, with 4 atomic layers. The lowest 2 are held at the bulk's places. Its pattern was then repeated in a wider cell. Learned potentials proposed the layer's packing. For this record DFT relaxed all but the 44 held atoms of the slab's 163 (Mo₈₈C₃₀H₄₅), in a periodic cell of 12.96 by 13.34 Å at 117° (1.54 nm²) that is 30 Å high. Those atoms and that height are the full layer's.", "dft": "Plane-wave PAW DFT, with a cutoff of 540 eV (around which the plane waves fade out), a 2×2 mesh of k-points shifted from Γ by 0.5 and 0.5 of a step, Gaussian smearing of 0.2 eV and a dipole correction. Each gas is one molecule in a box, at the same cutoff. Structures were converged on r²SCAN+rVV10's own forces, to 0.05 eV/Å, or at worst 0.1, unless a doubt says otherwise, by our optimiser, in which a learned potential only chooses the next point. Each energy is then a single point with a search for lower electronic states, magnetic ones included. The values in optB88-vdW and rev-vdW-DF2 are such single points on r²SCAN+rVV10's structures, and not those methods' own minima or saddles.", "search": "The structures were proposed by the potential PET-MAD (PET-MAD-S 1.6, learned from r²SCAN without spin), with D3(BJ) added. For binding, the whole precursor was dropped on the layer from up to 32 starts, and the lowest were briefly annealed with the layer. A reaction's own start counts as bound too, unless the potential's way in to it has a hump that would hinder it. A lower start behind such a hump is noted, or listed as a reaction if it binds by over 1.8 eV. Each search's energies count from the lowest, in DFT, of a few forms of the layer alone, among them any lower one that it had itself made. These reactions were searched, unless a note says otherwise: the sort that is fastest on the clean face and up to two others, at the roomiest places that the layer leaves, and the likeliest of a few sorts of attack on the inhibitor. For each, the precursor was lowered into the layer from up to 32 starts, held with its bonds half made, and annealed. The lowest structures were climbed to saddles, or scanned along those bonds. Where the top was low, the precursor was also drawn back out by stages, to look for a higher point on its way in. DFT then converged the best path's top and its products, but didn't follow the path between them. A saddle has a negative curvature in DFT along the reacting bonds, and may have soft unstable motions besides. Where none was reached, the top is a structure that springs held, without the springs' energy, which can lie above or below the true saddle. Where the way in has a top too, the values are for the one whose free energy at 500 K is estimated to be higher, and each rate takes whichever is higher by its own method and temperature. A second learned potential also annealed some of the best structures, and its structure is used where DFT found that clearly lower. A lower pose or path, or another reaction altogether, may exist.", "warnings": "The optimiser's points go through the program's interface for dynamics, which can warn of a trajectory's energy whenever the search jumps to an unrelated structure. A real change of electronic state at a given structure shows against its single point, and is then listed as a doubt.", "states": "All of these are r²SCAN+rVV10's, unless a key names another method. An atom's number is its place in the cell, and a bonded neighbour is any atom within about 1.3 times the sum of the covalent radii, which at a saddle can be a mere contact. Energies count from the surface before the step, with any arriving gas far away. The dipole is the whole cell's, and is positive where its positive end is on top. The room above a site is the mean distance to the inhibitors' nearest heavy atom from points 1.5, 3 and 4.5 Å above it, each counted up to 6 Å. Positions are those of the precursor and the atoms that hold it, with the vacuum along +z.", "rates": "Rates are by transition-state theory, from each named method's energies on r²SCAN+rVV10's structures, with a value for each temperature. The spread is the range of the methods' logarithms. rev-vdW-DF2 and optB88-vdW are close kin, so their agreement shows little. Gases are ideal, with their translation, rigid rotation, symmetry number and spin. Estimated vibrations come from a rule of ours, which turns a gas's rigid motions into soft vibrations and is fitted to calculated ones, so their prefactors are only typical ones. On 919 calculated states, most of them outside that fit, it misses the free energy's thermal part by 12% on average (about 13-fold in a rate at 280 °C), and by far more with bulky ligands, so it's shifted to match a like calculated state where there is one. For a bulky precursor that is bonded or reacting on an insulator's layer, that shift instead comes from fits of ours to how tightly its structure is held, made on about 4,000 calculated states. With each face left out in turn, they miss those states' thermal part by 5% on average (about threefold in a rate at 250 °C). They're less sure in the most crowded states, and at a top that is no saddle. On a conductor's layer the same fits are used, and are less sure, since they were made on insulators. They're corrected there by half of their mean miss on the clean face, for that precursor or else for others. Every site is taken to cover 0.2 nm², to match the calculated one, to ignore its neighbours and to trap each molecule that strikes it while it's empty. Desorption follows from that by detailed balance. “At once” marks a constant over kT/h, about 10¹³ s⁻¹, where this theory fails and no spread is given. A reaction's rate is how fast an unreacted site is converted for good, if that were its only reaction. A product can fall back until its by-product leaves, or until a further step uses it up, which is assumed to take a second. Only the time that a site spends unreacted is counted, so a rate can exceed that step's. The rate includes the wait for a molecule, so it can't exceed the collisions, and methods that all reach that limit may still differ on the barrier. Tunnelling, other conformers and a weakly bound molecule's free gliding are left out, so the spread isn't the whole error. These are single steps on an ideal face, and not rates of growth."}, "known_errors": ["This method's transition states missed our check against measurements: r²SCAN+rVV10 put 18 of 19, mostly of small molecules on silicon and metals, lower against the gas than experiments do, and was off by 0.38 eV on average (76% of their mean size, or 3.7 decades in a rate at 250 °C), and rev-vdW-DF2 by 0.30 eV (59%). A second check judged r²SCAN+rVV10's mean errors by pass marks that we fixed beforehand. Its measurements are mostly of small molecules, and its desorptions mostly of weakly bound ones, near 200 K. The 55 free-energy barriers to desorption from metals were 22% off, mostly too high, which passes, but is no better than guessing one value for all (rev-vdW-DF2 was 30% off, mostly too low, and misses). Without Au and Ag r²SCAN+rVV10's error is 32%, which would miss. The 31 on bare oxides and graphite were 18% off, which passes (rev-vdW-DF2 was 29% off, and misses). The 20 prefactors of desorption were 1.5 decades off, mostly too high, which only just passes, but is no better than guessing one value for all. The 16 free-energy barriers to a first reaction on metals were 26% off, mostly too low, which misses (rev-vdW-DF2 was 26% off, mostly too low, and misses). The 14 free-energy barriers to a layer's decomposition on metals were 51% off, mostly too high, which misses, and is no better than guessing one value for all (rev-vdW-DF2 was 50% off, and misses). The worst was four times too high, in a perfect layer that left its fragments no free site, and 3 more layers gave no value. The 10 chances that a precursor reacts at a collision were 4.2 decades off, too high in 8, which misses, and is no better than guessing one value for all (rev-vdW-DF2 was 4.0 decades off, too high in 8, and misses). About half of those references are our estimates from the dose that saturates a face, whereas the calculation is for its best site. The 12 chances that H₂ or CH₄ reacts at a collision with a metal were 1.6 decades off, too high in 12, which passes (rev-vdW-DF2 was 1.0 decades off, too high in 10, and passes). The 43 full layers' densities were 27% off, which misses. On metals the outcome was right for 42 of 43 molecules that react on heating, and 18 of 27 that leave whole, which misses. Another 5 of its slowest cases hadn't ended. No rate was checked for a precursor of Mo, Ru or Hf, on a native oxide, or for any precursor on a layer.", "The layer is one packing in a small periodic cell, on an ideal slab, and a missing molecule repeats in every cell. A real layer has a range of gaps, and boundaries and dirt, and can spread aside to make room. A co-reactant can also change it, as by hydrolysing a silane's remaining ligands. So these numbers don't say whether a real film grows. No barrier in a layer has been checked against a measurement.", "Forty cases on layers were searched again, from another seed and with twice the effort. In r²SCAN+rVV10, 76 bound states moved by 0.06 eV on average (5% of the binding), and three were lower by 0.2 to 0.9 eV. 126 reactions' tops moved by 0.15 eV (13% of their mean distance from the gas's level): 12 were lower by 0.2 to 1.3 eV, and 14 higher by 0.2 to 1.0. So the fastest rate at 250 °C moved over a hundredfold on 17 of 75 faces. Both searches share their potentials and their rules for sites, and can miss the same path.", "Outside the rates, energies are electronic ones, extrapolated to no smearing, with no zero-point, thermal or entropy terms and no spin–orbit coupling. They hold for this slab and coverage, and the slab's size wasn't varied for this case.", "These are calculated steps on ideal slabs, and no forecast of whether or where a film grows, even where the methods agree. A rule that we built on such steps called 22 of 50 published cases of selective deposition rightly (44%), where always saying “no selectivity” gets 25."], "on_the_full_layer": {"the_layer_alone": {"room_above_the_roomiest_site_Å": 2.3, "work_function_eV": 3.39, "dipole_e_Å": 1.23}, "binding": {"value": {"quantity": "adsorption energy of the whole precursor, which is negative where it binds", "eV": {"r²SCAN+rVV10": -0.69, "optB88-vdW": -0.81, "rev-vdW-DF2": -0.58}, "agreement": "The slab's 3 methods with dispersion agree on the sign, and span 0.23 eV, or 33% of r²SCAN+rVV10's value."}, "held_by": "no bond or hydrogen bond, going by distances", "shortest_distances_Å": {"its Mo to an inhibitor's H": 3.14}, "height_of_its_Mo_above_the_undisturbed_layer's_highest_heavy_atom_Å": 3.1, "bader_charge_of_the_bound_molecule_e": -0.01}, "reactions": [{"sort": "scission of its Mo–CO bond", "equation": "Mo(cht)(CO)₃ → Mo(cht)(CO)₂* + CO*"}], "not_searched": ["No attack on the inhibitor was searched, since none of the usual sorts suits it and this precursor."], "rates": {"celsius": [150, 250, 350], "gas_pressure_Pa": 10, "log10_collisions_with_a_site_per_second": [4.2, 4.1, 4.1], "the_whole_molecule": {"vibrations": "estimated", "entropy_of_adsorption_J_per_mol_K_at_250_C_and_1_bar": -192, "desorption": {"log10_prefactor_per_second_at_250_C": 17.9, "arrhenius_activation_energy_eV_at_250_C": {"r²SCAN+rVV10": 0.58, "optB88-vdW": 0.7}, "log10_rate_constant_per_second": {"r²SCAN+rVV10": [11.0, 12.3, "at once"], "rev-vdW-DF2": [12.3, "at once", "at once"], "optB88-vdW": [9.6, 11.2, 12.3], "spread": [2.7, null, null]}}, "log10_share_of_sites_taken_if_it_did_not_react": {"r²SCAN+rVV10": [-6.8, -8.2, -9.1], "rev-vdW-DF2": [-8.1, -9.3, -10.0], "optB88-vdW": [-5.4, -7.1, -8.2], "spread": [2.7, 2.2, 1.8]}}, "reactions": [{"equation": "Mo(cht)(CO)₃ → Mo(cht)(CO)₂* + CO*"}]}}, "on_the_layer_with_one_molecule_missing": {"the_layer_alone": {"room_above_the_roomiest_site_Å": 2.9, "work_function_eV": 3.51, "dipole_e_Å": 1.14}, "binding": {"value": {"quantity": "adsorption energy of the whole precursor, which is negative where it binds", "eV": {"r²SCAN+rVV10": -0.67, "optB88-vdW": -0.77, "rev-vdW-DF2": -0.49}, "agreement": "The slab's 3 methods with dispersion agree on the sign, and span 0.28 eV, or 42% of r²SCAN+rVV10's value."}, "held_by": "bonding of its O to the face's Mo", "shortest_distances_Å": {"its O to the face's Mo": 2.28}, "height_of_its_Mo_above_the_undisturbed_layer's_highest_heavy_atom_Å": 1.7, "bader_charge_of_the_bound_molecule_e": -0.18}, "reactions": [{"sort": "scission of its Mo–CO bond", "equation": "Mo(cht)(CO)₃ → Mo(cht)(CO)₂* + CO*"}], "not_searched": ["No further reaction was searched, since in the learned potential the precursor reacts freely with the face itself."], "rates": {"celsius": [150, 250, 350], "gas_pressure_Pa": 10, "log10_collisions_with_a_site_per_second": [4.2, 4.1, 4.1], "the_whole_molecule": {"vibrations": "estimated", "entropy_of_adsorption_J_per_mol_K_at_250_C_and_1_bar": -200, "desorption": {"log10_prefactor_per_second_at_250_C": 18.4, "arrhenius_activation_energy_eV_at_250_C": {"r²SCAN+rVV10": 0.66, "optB88-vdW": 0.77}, "log10_rate_constant_per_second": {"r²SCAN+rVV10": [10.4, 11.9, 13.0], "rev-vdW-DF2": [12.4, "at once", "at once"], "optB88-vdW": [9.2, 11.0, 12.1], "spread": [3.2, null, null]}}, "log10_share_of_sites_taken_if_it_did_not_react": {"r²SCAN+rVV10": [-6.2, -7.8, -8.9], "rev-vdW-DF2": [-8.3, -9.5, -10.2], "optB88-vdW": [-5.0, -6.8, -8.0], "spread": [3.3, 2.7, 2.2]}}, "reactions": [{"equation": "Mo(cht)(CO)₃ → Mo(cht)(CO)₂* + CO*"}]}}, "run_times": ["annealing of the layer with the learned potential PET-MAD and D3(BJ), 2 runs (148 to 163 atoms): 433 to 744 s each on 16 vCPUs (AMD EPYC).", "search for the precursor's poses on the layer with the learned potential PET-MAD and D3(BJ), 2 runs (170 to 185 atoms): 895 to 1,086 s each on 16 vCPUs (AMD EPYC).", "search for the precursor's reaction in the layer with the learned potential PET-MAD and D3(BJ), 2 runs (170 to 185 atoms): 4,373 to 4,770 s each on 16 vCPUs (AMD EPYC).", "r²SCAN+rVV10 relaxation of a molecule in the DFT code, with the learned potential PET-MAD choosing the steps (22 atoms): 38 s on 16 vCPUs (AMD EPYC).", "r²SCAN+rVV10 single point of a molecule in the DFT code, with a search for lower electronic states (22 atoms): 77 s on 16 vCPUs (AMD EPYC).", "r²SCAN+rVV10 relaxation, with the learned potential PET-MAD choosing the steps, 14 runs (148 to 185 atoms): 95 to 1,430 s each on 16 vCPUs (AMD EPYC, Intel Xeon).", "anneals by molecular dynamics, and relaxations with a learned potential, and not DFT, 6 runs (170 to 185 atoms): 136 to 269 s each on one shared H100.", "r²SCAN+rVV10 single point, with a search for lower electronic states, 8 runs (148 to 185 atoms): 1,044 to 4,392 s each on 16 vCPUs (AMD EPYC, Intel Xeon).", "r²SCAN+rVV10 search for a saddle in the DFT code, with the learned potential PET-MAD choosing the steps, 4 runs (170 to 185 atoms): 1,953 to 10,812 s each on 16 vCPUs (AMD EPYC, Intel Xeon).", "rev-vdW-DF2 single point, with a search for lower electronic states, 8 runs (148 to 185 atoms): 557 to 2,502 s each on 16 vCPUs (AMD EPYC, Intel Xeon).", "optB88-vdW single point, with a search for lower electronic states, 8 runs (148 to 185 atoms): 534 to 1,683 s each on 16 vCPUs (AMD EPYC, Intel Xeon).", "rev-vdW-DF2 single point of a molecule in the DFT code, with a search for lower electronic states (22 atoms): 23 s on 16 vCPUs (AMD EPYC).", "optB88-vdW single point of a molecule in the DFT code, with a search for lower electronic states (22 atoms): 21 s on 16 vCPUs (AMD EPYC)."]}